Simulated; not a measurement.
{"material": "amorphous Si₇₀B₁₉Zr₁₁ oxynitride with 12% N", "family": "silicate glasses and oxynitrides", "design": {"base": "Si", "second": "Zr", "second_percent": 11, "third": "B", "third_percent": 19, "fourth": null, "fourth_percent": 0, "nitrogen": 12}, "nominal_atomic_percent": {"B": 6.79, "N": 7.71, "O": 56.54, "Si": 25.03, "Zr": 3.93}, "method": "One cell of this glass, which learned potentials quenched from the melt and DFT then relaxed. One cell's values scatter about the glass's. Springs kept the hot anions from pairing. So fast a quench leaves more disorder than a real glass has, and the composition may really crystallise or unmix. VASP then calculated the cells in r²SCAN+rVV10 at one k-point, without spin. A cell counts as relaxed if no force is over 0.15 eV/Å. A learned potential proposes how the ions follow a strain or a field, and directions in which it slides are pinned. That can leave one cell's modulus a fifth too high. The moduli are Voigt's averages, an upper bound. Neighbours are counted within 1.32 times the cation's usual distance to its three nearest anions, and their means are over the cations. The mean bond length averages each kind of bond's median. The formation energy is from the elements' crystals and molecules, whose runs had their own cutoff and k-meshes, with no correction. The electrons' responses are plain r²SCAN's. The spectrum is of independent electrons on a finer mesh, with the empty bands raised by HSE06's shift. Tauc's line is fitted where α is 30,000 to 200,000 per cm, and no gap is given where it ends well below the cells' lowest transitions. The index is at 633 nm, from ε∞ in a finite field, with that spectrum's dispersion.", "check_against_measurements": {"summary": "Against measurements on dense films and bulk glasses of oxides and oxynitrides, this method's mean error, and its root-mean-square error in a change, were: density 1% low and 5% (45 cases); Young's modulus 18% low and 21% (29 cases); index 1% high and 3% (34 cases); dielectric constant κ 3% low and 37% (76 cases); Tauc gap 13% low and 23% (31 cases, and 1 with no value). Over amorphous materials of all sorts, they were 1% high and 2% for 50 bond lengths, and 1% high and 13% for 53 coordination numbers. No formation energy or thermal conductivity was compared.", "properties": {"density": {"bar": "met", "least_change_taken_as_resolved": "12%"}, "Young's modulus": {"bar": "missed, with an error in a change of 21% (23% among films), against a bar of 11% and 64% for predicting no change", "least_change_taken_as_resolved": "26%"}, "refractive index": {"bar": "missed, with an error in a change of 4.1% among films, against a bar of 3.5% and 19% for predicting no change", "least_change_taken_as_resolved": "7%"}, "dielectric constant κ": {"bar": "missed, with an error in a change of 37% (45% among films), against a bar of 15% and 90% for predicting no change", "least_change_taken_as_resolved": "45%"}, "Tauc gap": {"bar": "missed, with an error in a change of 23%, against a bar of 9% and 39% for predicting no change", "least_change_taken_as_resolved": "26%"}, "mean bond length": {"bar": "missed, with an error in a change of 2.7% among films, against a bar of 2% and 22% for predicting no change", "least_change_taken_as_resolved": "4%"}, "mean coordination number": {"bar": "missed, with an error in a change of 13% (15% among films), against a bar of 10% and 69% for predicting no change", "least_change_taken_as_resolved": "17%"}}}, "caution": "Some of these results are doubtful; see the notes after them.", "atoms_in_the_cell": {"B": 6, "N": 8, "O": 55, "Si": 25, "Zr": 4}, "density_g_per_cm3": 2.695, "youngs_modulus_gpa": 98.674, "mean_coordination": 4.0, "mean_bond_length_angstrom": 1.673, "formation_energy_ev_per_atom": -2.697, "static_dielectric_constant": 5.334, "refractive_index": 1.626, "tauc_gap_ev": 5.536, "bulk_modulus_gpa": 77.804, "shear_modulus_gpa": 38.286, "electronic_dielectric_constant": 2.598, "hse06_gap_between_levels_at_gamma_ev": 5.355, "failures": [], "structure_from_the_learned_potential": {"cubic_cell_side_angstrom": 10.938, "positions_angstrom": {"B": [[4.442, 2.07, 5.883], [4.452, 10.051, 3.826], [5.792, 6.188, 9.975], [6.565, 3.009, 6.842], [8.374, 0.832, 1.617], [8.94, 1.075, 7.625]], "N": [[7.236, 9.906, 9.399], [7.723, 8.691, 1.855], [5.369, 9.674, 0.764], [4.791, 4.438, 1.193], [4.332, 6.269, 9.979], [1.028, 2.334, 0.052], [8.94, 0.359, 0.45], [6.647, 5.173, 9.641]], "O": [[9.477, 2.08, 6.909], [5.107, 1.914, 2.12], [0.953, 5.875, 6.767], [9.562, 7.246, 3.045], [2.202, 4.826, 10.938], [2.104, 3.671, 8.566], [5.777, 2.113, 6.142], [8.465, 6.254, 0.624], [7.813, 8.499, 4.552], [6.273, 6.523, 2.297], [2.518, 2.147, 2.363], [6.424, 7.463, 10.626], [8.67, 2.849, 4.477], [8.556, 3.623, 10.776], [8.632, 8.429, 7.651], [3.506, 2.267, 6.861], [9.395, 4.598, 2.729], [6.866, 2.794, 8.179], [9.773, 9.882, 3.36], [6.786, 6.61, 6.417], [9.962, 9.615, 9.524], [6.989, 3.57, 2.375], [6.203, 9.371, 6.858], [4.809, 4.931, 3.924], [2.489, 4.796, 4.936], [9.025, 2.035, 2.021], [3.999, 1.856, 4.605], [7.014, 4.073, 6.163], [2.492, 8.572, 2.897], [8.257, 0.041, 7.079], [0.304, 5.769, 4.18], [2.425, 0.055, 0.658], [3.813, 10.875, 2.944], [10.082, 7.0, 9.477], [8.775, 5.654, 5.068], [10.54, 1.137, 4.677], [1.269, 10.252, 4.413], [7.287, 0.347, 2.298], [2.614, 8.246, 10.568], [4.152, 4.741, 6.809], [1.824, 7.96, 5.525], [5.681, 9.563, 3.484], [8.756, 5.294, 7.733], [3.828, 9.557, 4.921], [0.322, 8.384, 7.575], [2.737, 7.433, 7.994], [0.144, 3.579, 5.572], [4.744, 8.78, 9.155], [4.317, 6.943, 5.299], [3.676, 6.46, 1.727], [6.226, 2.61, 10.783], [4.546, 3.476, 9.081], [10.752, 4.114, 9.717], [9.126, 1.056, 9.014], [0.45, 0.634, 2.203]], "Si": [[8.467, 3.298, 2.937], [3.543, 3.582, 7.828], [1.361, 3.738, 10.038], [7.322, 7.155, 1.18], [1.455, 7.405, 6.997], [0.034, 10.938, 3.634], [5.819, 3.115, 1.323], [6.505, 9.866, 2.016], [3.854, 1.593, 3.041], [2.291, 9.016, 4.435], [0.961, 4.972, 5.407], [8.739, 10.577, 9.94], [1.608, 1.323, 1.261], [8.76, 8.62, 3.269], [7.884, 5.434, 6.417], [3.963, 5.379, 5.292], [9.7, 5.82, 3.765], [3.537, 7.671, 9.368], [6.133, 3.555, 9.432], [3.638, 5.433, 0.38], [7.539, 9.631, 7.682], [9.992, 8.285, 8.573], [5.942, 9.1, 10.2], [9.95, 2.434, 5.396], [4.925, 5.602, 2.45]], "Zr": [[3.218, 9.303, 1.179], [9.834, 2.277, 10.752], [8.961, 5.349, 9.749], [6.031, 8.065, 5.405]]}}, "structure_relaxed_by_dft": {"cubic_cell_side_angstrom": 10.938, "positions_angstrom": {"B": [[4.446, 2.066, 5.884], [4.448, 10.045, 3.83], [5.8, 6.174, 9.962], [6.576, 3.001, 6.845], [8.356, 0.826, 1.631], [8.939, 1.099, 7.638]], "N": [[7.224, 9.921, 9.391], [7.725, 8.69, 1.845], [5.361, 9.668, 0.759], [4.798, 4.441, 1.197], [4.343, 6.259, 9.977], [1.032, 2.337, 0.061], [8.909, 0.369, 0.454], [6.656, 5.162, 9.636]], "O": [[9.478, 2.1, 6.914], [5.096, 1.91, 2.105], [0.962, 5.867, 6.764], [9.553, 7.242, 3.034], [2.201, 4.838, 0.017], [2.11, 3.68, 8.586], [5.778, 2.1, 6.165], [8.472, 6.235, 0.627], [7.811, 8.503, 4.546], [6.29, 6.518, 2.297], [2.515, 2.141, 2.376], [6.443, 7.467, 10.62], [8.658, 2.852, 4.49], [8.538, 3.611, 10.763], [8.626, 8.439, 7.639], [3.496, 2.281, 6.849], [9.399, 4.588, 2.734], [6.904, 2.784, 8.179], [9.769, 9.886, 3.348], [6.779, 6.621, 6.425], [9.949, 9.628, 9.519], [6.983, 3.563, 2.38], [6.2, 9.393, 6.837], [4.826, 4.932, 3.927], [2.495, 4.794, 4.919], [9.017, 2.031, 2.035], [4.024, 1.841, 4.602], [6.997, 4.079, 6.165], [2.518, 8.563, 2.916], [8.261, 0.06, 7.091], [0.303, 5.783, 4.183], [2.429, 0.048, 0.671], [3.823, 10.867, 2.936], [10.064, 7.015, 9.484], [8.763, 5.657, 5.058], [10.534, 1.139, 4.675], [1.265, 10.252, 4.403], [7.276, 0.333, 2.323], [2.618, 8.231, 10.566], [4.142, 4.752, 6.804], [1.822, 7.964, 5.535], [5.664, 9.528, 3.477], [8.761, 5.293, 7.723], [3.821, 9.577, 4.936], [0.317, 8.376, 7.578], [2.739, 7.423, 7.995], [0.153, 3.577, 5.553], [4.758, 8.759, 9.146], [4.308, 6.955, 5.279], [3.695, 6.475, 1.73], [6.224, 2.597, 10.781], [4.571, 3.462, 9.053], [10.754, 4.132, 9.748], [9.131, 1.072, 9.028], [0.437, 0.644, 2.196]], "Si": [[8.461, 3.297, 2.946], [3.54, 3.589, 7.826], [1.362, 3.745, 10.056], [7.334, 7.152, 1.173], [1.455, 7.401, 7.003], [0.027, 0.003, 3.63], [5.817, 3.111, 1.319], [6.494, 9.855, 2.014], [3.857, 1.583, 3.042], [2.293, 9.019, 4.448], [0.968, 4.971, 5.398], [8.727, 10.59, 9.943], [1.612, 1.321, 1.267], [8.758, 8.622, 3.259], [7.875, 5.439, 6.411], [3.966, 5.385, 5.284], [9.7, 5.822, 3.76], [3.545, 7.661, 9.366], [6.154, 3.539, 9.428], [3.646, 5.436, 0.384], [7.531, 9.645, 7.675], [9.981, 8.296, 8.569], [5.946, 9.1, 10.196], [9.951, 2.438, 5.397], [4.938, 5.605, 2.452]], "Zr": [[3.215, 9.287, 1.181], [9.83, 2.276, 10.783], [8.969, 5.349, 9.741], [6.03, 8.073, 5.395]]}}, "notes_on_the_results": {"known_limit": "Over the 6 cells of amorphous Si₇₀B₁₉Zr₁₁ oxynitride with 12% N, 4 of the 40 B atoms have only two neighbours. The learned potential's fast quench often leaves such atoms, so boron's coordination here, and the properties that depend on it, needn't be a real glass's."}, "run_times": ["melt and quench on the learned potential PET-MAD-S 1.6 (with VASP's single points, to correct its pressure), 6 runs (98 to 101 atoms): 3,990 to 5,802 s each on 4 vCPUs (Intel Xeon).", "r²SCAN+rVV10 relaxation in VASP, 6 runs (98 to 101 atoms): 298 to 869 s each on 16 vCPUs (AMD EPYC, Intel Xeon).", "r²SCAN response to a field in VASP, 4 runs (98 atoms): 903 to 2,129 s each on 16 vCPUs (AMD EPYC, Intel Xeon).", "r²SCAN response to a field in VASP (again, by damped steps, as the Born charges had missed their sum rule), 3 runs (98 atoms): 2,029 to 3,596 s each on 16 vCPUs (AMD EPYC).", "r²SCAN+rVV10 force constants in VASP, 4 runs (98 atoms): 436 to 615 s each on 16 vCPUs (AMD EPYC, Intel Xeon).", "r²SCAN+rVV10 elastic constants in VASP, 6 runs (98 to 101 atoms): 774 to 1,184 s each on 16 vCPUs (AMD EPYC, Intel Xeon).", "HSE06 levels in VASP, 4 runs (98 atoms): 137 to 241 s each on 16 vCPUs (AMD EPYC, Intel Xeon).", "r²SCAN optical spectrum in VASP, 4 runs (98 atoms): 457 to 730 s each on 16 vCPUs (AMD EPYC, Intel Xeon)."]}